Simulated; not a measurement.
{"formula": "Cu5MnF12", "space_group": "C2/m", "property": "infrared spectrum", "method": {"name": "PBEsol+U (U = 7 eV on Cu and 3.9 eV on Mn), from the harmonic vibrations at Γ and the Born charges", "program": "dft", "known_error": "In our tests of r²SCAN on 200 measured infrared and Raman lines of 41 crystals, half of the frequencies were within 1.6% and nine in ten within 7%, soft ones worst, but no intensity was compared with a measurement; none of those tests was on a magnet or was in PBEsol+U."}, "notes": ["By symmetry, the optical modes are 14Ag + 10Bg, seen in Raman spectra alone; and 10Au + 17Bu, seen in infrared spectra alone.", "Only a few kinds of bond are examined in naming a mode's motion, so it may also stretch others.", "The magnetic order has less symmetry than the atoms, and the modes are averaged over its domains, so any splitting that it causes is left out.", "The lines are at their harmonic, transverse frequencies. Stability away from Γ wasn't calculated. Intensities are areas, averaged over directions and for a mole of the formula as it's written. A relative one has the largest as 100, and is null where symmetry forbids the line. Brackets give the direction of the field that is absorbed. Only the main shares of the kinetic energy are given.", "The remaining notes are on the crystal's structure and ground state.", "r²SCAN+U can choose the wrong magnetic order, or give one to a crystal that really has none."], "caution": "Some of these results are doubtful; see the notes after them.", "structure": {"cell": {"a": 6.555, "b": 6.452, "c": 9.903, "beta": 95.07}, "sites": [["Cu", "2a", 0, 0, 0], ["Cu", "4i", 0.0104, 0, 0.67], ["Cu", "4i", 0.4965, 0, 0.1636], ["Mn", "2d", 0, 0.5, 0.5], ["F", "4g", 0, 0.2938, 0], ["F", "4i", 0.1926, 0, 0.4816], ["F", "4i", 0.2077, 0, 0.1516], ["F", "4i", 0.2135, 0, 0.8235], ["F", "8j", 0.0037, 0.2958, 0.6691]], "relaxed_in": "r²SCAN+U (U = 1.7 eV on Mn)", "starting_structure": "a guess, made by putting other elements into another crystal's structure, and relaxing or resizing it with learned potentials"}, "values": {"infrared_active_lines": 27, "strongest_line_cm-1": 472, "its_intensity_km_per_mol": 1190, "total_intensity_km_per_mol": 4177, "highest_polar_longitudinal_frequency_cm-1": 569, "lines": [{"frequency_cm-1": 7, "symmetry": "Bg", "relative_intensity": null, "raman_active": true, "kinetic_energy": "F 77%, Cu 23%"}, {"frequency_cm-1": 60, "symmetry": "Bg", "relative_intensity": null, "raman_active": true, "kinetic_energy": "F 93%"}, {"frequency_cm-1": 61, "symmetry": "Au (∥ b)", "relative_intensity": 0, "raman_active": false, "kinetic_energy": "Cu 42%, F 35%, Mn 23%"}, {"frequency_cm-1": 87, "symmetry": "Bu (⊥ b)", "relative_intensity": 0, "raman_active": false, "kinetic_energy": "Cu 63%, F 23%"}, {"frequency_cm-1": 89, "symmetry": "Ag", "relative_intensity": null, "raman_active": true, "kinetic_energy": "Cu 73%, F 27%"}, {"frequency_cm-1": 107, "symmetry": "Au (∥ b)", "relative_intensity": 4, "raman_active": false, "kinetic_energy": "F 83%, Mn 16%"}, {"frequency_cm-1": 111, "symmetry": "Bg", "relative_intensity": null, "raman_active": true, "kinetic_energy": "Cu 52%, F 48%"}, {"frequency_cm-1": 127, "symmetry": "Bg", "relative_intensity": null, "raman_active": true, "kinetic_energy": "F 99%"}, {"frequency_cm-1": 129, "symmetry": "Au (∥ b)", "relative_intensity": 2, "raman_active": false, "kinetic_energy": "F 74%, Mn 21%"}, {"frequency_cm-1": 133, "symmetry": "Bu (⊥ b)", "relative_intensity": 6, "raman_active": false, "kinetic_energy": "Cu 78%"}, {"frequency_cm-1": 151, "symmetry": "Ag", "relative_intensity": null, "raman_active": true, "kinetic_energy": "Cu 73%, F 27%"}, {"frequency_cm-1": 158, "symmetry": "Bu (⊥ b)", "relative_intensity": 0, "raman_active": false, "kinetic_energy": "Cu 63%, F 27%"}, {"frequency_cm-1": 169, "symmetry": "Ag", "relative_intensity": null, "raman_active": true, "kinetic_energy": "Cu 59%, F 41%"}, {"frequency_cm-1": 171, "symmetry": "Bu (⊥ b)", "relative_intensity": 0, "raman_active": false, "kinetic_energy": "F 52%, Cu 36%"}, {"frequency_cm-1": 174, "symmetry": "Bg", "relative_intensity": null, "raman_active": true, "kinetic_energy": "F 58%, Cu 42%"}, {"frequency_cm-1": 185, "symmetry": "Bu (⊥ b)", "relative_intensity": 5, "raman_active": false, "kinetic_energy": "F 67%, Mn 22%"}, {"frequency_cm-1": 185, "symmetry": "Ag", "relative_intensity": null, "raman_active": true, "kinetic_energy": "F 79%, Cu 21%"}, {"frequency_cm-1": 188, "symmetry": "Au (∥ b)", "relative_intensity": 25, "raman_active": false, "kinetic_energy": "F 55%, Cu 45%"}, {"frequency_cm-1": 193, "symmetry": "Bu (⊥ b)", "relative_intensity": 20, "raman_active": false, "kinetic_energy": "F 63%, Cu 34%"}, {"frequency_cm-1": 205, "symmetry": "Bg", "relative_intensity": null, "raman_active": true, "kinetic_energy": "F 84%, Cu 16%"}, {"frequency_cm-1": 211, "symmetry": "Au (∥ b)", "relative_intensity": 0, "raman_active": false, "kinetic_energy": "F 74%, Cu 20%"}, {"frequency_cm-1": 212, "symmetry": "Bu (⊥ b)", "relative_intensity": 13, "raman_active": false, "kinetic_energy": "F 52%, Cu 29%, Mn 19%"}, {"frequency_cm-1": 213, "symmetry": "Au (∥ b)", "relative_intensity": 0, "raman_active": false, "kinetic_energy": "F 96%"}, {"frequency_cm-1": 217, "symmetry": "Ag", "relative_intensity": null, "raman_active": true, "kinetic_energy": "Cu 74%, F 26%"}, {"frequency_cm-1": 218, "symmetry": "Bg", "relative_intensity": null, "raman_active": true, "kinetic_energy": "F 75%, Cu 25%"}, {"frequency_cm-1": 225, "symmetry": "Bu (⊥ b)", "relative_intensity": 0, "raman_active": false, "kinetic_energy": "Cu 43%, Mn 32%, F 25%"}, {"frequency_cm-1": 243, "symmetry": "Ag", "relative_intensity": null, "raman_active": true, "kinetic_energy": "F 98%"}, {"frequency_cm-1": 251, "symmetry": "Au (∥ b)", "relative_intensity": 0, "raman_active": false, "kinetic_energy": "Cu 53%, F 40%"}, {"frequency_cm-1": 251, "symmetry": "Bg", "relative_intensity": null, "raman_active": true, "kinetic_energy": "F 99%"}, {"frequency_cm-1": 266, "symmetry": "Au (∥ b)", "relative_intensity": 0, "raman_active": false, "kinetic_energy": "F 67%, Cu 18%, Mn 16%", "motion": "stretches Mn–F"}, {"frequency_cm-1": 291, "symmetry": "Bg", "relative_intensity": null, "raman_active": true, "kinetic_energy": "F 96%", "motion": "stretches Cu–F"}, {"frequency_cm-1": 304, "symmetry": "Ag", "relative_intensity": null, "raman_active": true, "kinetic_energy": "F 78%, Cu 22%"}, {"frequency_cm-1": 304, "symmetry": "Bu (⊥ b)", "relative_intensity": 6, "raman_active": false, "kinetic_energy": "F 80%"}, {"frequency_cm-1": 312, "symmetry": "Bu (⊥ b)", "relative_intensity": 55, "raman_active": false, "kinetic_energy": "F 74%, Cu 20%", "motion": "stretches Cu–F"}, {"frequency_cm-1": 333, "symmetry": "Ag", "relative_intensity": null, "raman_active": true, "kinetic_energy": "F 90%"}, {"frequency_cm-1": 334, "symmetry": "Bu (⊥ b)", "relative_intensity": 0, "raman_active": false, "kinetic_energy": "F 73%"}, {"frequency_cm-1": 351, "symmetry": "Bu (⊥ b)", "relative_intensity": 15, "raman_active": false, "kinetic_energy": "F 56%, Cu 36%", "motion": "stretches Cu–F"}, {"frequency_cm-1": 367, "symmetry": "Ag", "relative_intensity": null, "raman_active": true, "kinetic_energy": "F 95%", "motion": "stretches Cu–F"}, {"frequency_cm-1": 370, "symmetry": "Bu (⊥ b)", "relative_intensity": 2, "raman_active": false, "kinetic_energy": "F 83%", "motion": "stretches Cu–F"}, {"frequency_cm-1": 372, "symmetry": "Ag", "relative_intensity": null, "raman_active": true, "kinetic_energy": "F 85%"}, {"frequency_cm-1": 401, "symmetry": "Bu (⊥ b)", "relative_intensity": 0, "raman_active": false, "kinetic_energy": "F 79%", "motion": "stretches Cu–F and Mn–F"}, {"frequency_cm-1": 406, "symmetry": "Au (∥ b)", "relative_intensity": 0, "raman_active": false, "kinetic_energy": "F 67%, Cu 32%", "motion": "stretches Cu–F"}, {"frequency_cm-1": 410, "symmetry": "Ag", "relative_intensity": null, "raman_active": true, "kinetic_energy": "F 79%, Cu 21%", "motion": "stretches Cu–F"}, {"frequency_cm-1": 423, "symmetry": "Bg", "relative_intensity": null, "raman_active": true, "kinetic_energy": "F 71%, Cu 29%", "motion": "stretches Cu–F"}, {"frequency_cm-1": 434, "symmetry": "Au (∥ b)", "relative_intensity": 95, "raman_active": false, "kinetic_energy": "F 72%, Cu 28%", "motion": "stretches Cu–F"}, {"frequency_cm-1": 472, "symmetry": "Bu (⊥ b)", "relative_intensity": 100, "raman_active": false, "kinetic_energy": "F 79%, Cu 19%", "motion": "stretches Cu–F"}, {"frequency_cm-1": 492, "symmetry": "Ag", "relative_intensity": null, "raman_active": true, "kinetic_energy": "F 79%, Cu 21%", "motion": "stretches Cu–F"}, {"frequency_cm-1": 494, "symmetry": "Bu (⊥ b)", "relative_intensity": 0, "raman_active": false, "kinetic_energy": "F 82%", "motion": "stretches Cu–F"}, {"frequency_cm-1": 498, "symmetry": "Ag", "relative_intensity": null, "raman_active": true, "kinetic_energy": "F 97%", "motion": "stretches Cu–F"}, {"frequency_cm-1": 510, "symmetry": "Bu (⊥ b)", "relative_intensity": 0, "raman_active": false, "kinetic_energy": "F 95%", "motion": "stretches Cu–F"}, {"frequency_cm-1": 530, "symmetry": "Ag", "relative_intensity": null, "raman_active": true, "kinetic_energy": "F 100%", "motion": "stretches Cu–F"}]}, "ground_state": {"method": "r²SCAN+U", "program": "dft", "energy_above_hull_meV_per_atom": 13, "magnetic_order": "antiferromagnetic"}, "notes_on_the_results": {"notes": ["In r²SCAN+U the gap is under 0.3 eV, so the crystal was relaxed again in PBEsol+U, with a U of 7 eV on Cu and 3.9 eV on Mn. These results are for that crystal, and the structure that is given is the one from which it began. The new cell is 0.5% larger, and its gap on the k-mesh is 0.92 eV.", "The second strongest line, at 434 cm⁻¹, is 95% as strong as the strongest, so a small error could make them change places.", "The Born charges, as means over directions and each element's atoms, are 2.22 for Cu, 2.36 for Mn and −1.12 for F. A line's dipole needn't follow from the mean Born charges, since their principal values run from 1.71 to 2.59 for Cu and from −1.85 to −0.56 for F.", "The lowest vibration at Γ, at 7 cm⁻¹, is too near zero to tell whether the crystal would distort.", "The remaining notes are on the crystal's structure and ground state.", "In its magnetic order, a distortion shifts atoms by up to 0.01 Å, which is averaged out in the structure that is given.", "The crystal has moments on Cu, which has no U, and in our tests on such compounds so narrow a gap in r²SCAN+U was typically a seventh of HSE06's."]}, "run_times": {"this_property": ["PBEsol+U single point, 2 runs (36 atoms, 24 k-points, spin-polarised): 62 s each on 4 vCPUs (Intel Xeon).", "PBEsol+U single point, 2 runs (36 atoms, spin-polarised): 33 s (120 k-points) and 61 s (100 k-points) on 16 vCPUs.", "PBEsol+U search for the lowest filling of the orbitals (36 atoms, 15 k-points, spin-polarised, light settings): 87 s on 16 vCPUs (Intel Xeon).", "PBEsol+U relaxation (36 atoms, 48 k-points, spin-polarised, 7 steps): 33 s on 16 vCPUs (AMD EPYC).", "PBEsol+U single point with band energies, 3 runs (36 atoms, 100 k-points, spin-polarised): from 48 s (bands at 22 k-points) to 2.6 min (bands at 86 k-points) on 16 vCPUs, summing to 4.5 min.", "PBEsol+U DFPT Γ-point phonons, permittivity and Born charges with their ground state (36 atoms, 64 k-points, further k-points of its own for the field's response, spin-polarised): 6.6 min on 16 vCPUs (AMD EPYC).", "Together these used 4.0 vCPU-hours."]}}